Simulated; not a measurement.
{"formula": "CuInSe2", "space_group": "I-42d", "property": "the elastic constants, and the bulk, shear and Young's moduli", "method": {"name": "small strains, starting from the crystal as relaxed in r²SCAN", "program": "VASP 6.6.1", "run_in": "r²SCAN", "as_run": ["VASP strained the relaxed crystal, in r²SCAN."], "in_general": "The cell is strained slightly along each independent direction, its atoms are relaxed, and the elastic constants are read from the stresses, in the ground state's own method and magnetic order. The moduli are Hill's means for a dense polycrystal at 0 K. They say how a perfect crystal gives at first, and nothing of when it yields or breaks. Our DFT code, VASP or ABINIT gives the forces and stresses, and our own scripts fit the constants to them. Outside our DFT code they also relax the atoms, and they correct VASP's stress for its cutoff."}, "notes": ["VASP strained the relaxed crystal, in r²SCAN."], "structure": {"cell": {"a": 5.8, "c": 11.665}, "sites": [["Cu", "4a", 0, 0, 0], ["In", "4b", 0, 0, 0.5], ["Se", "8d", 0.22, 0.25, 0.125]], "relaxed_in": "r²SCAN", "starting_structure": "a measured one from the Crystallography Open Database"}, "values": {"bulk_modulus_in_GPa": 62, "shear_modulus_in_GPa": 24, "Young's_modulus_in_GPa": 63}, "notes_on_the_results": {"notes": ["Elastic constants in GPa (atoms relaxed under strains of about 2%, x along a and y in the plane of a and b): C₁₁ = 80.9, C₁₂ = 53.2, C₁₃ = 52.2, C₃₃ = 80.0, C₄₄ = 33.5, C₆₆ = 33.0.", "A polycrystal, by Hill's mean: bulk modulus 61.9 GPa, shear modulus 23.6 GPa, Young's modulus 62.7 GPa, Poisson's ratio 0.33."]}, "run_times": {"this_calculation": ["The learned potential PET-OMat, finite-difference Hessian to precondition DFT's relaxation, 4 runs (8 atoms): 15 to 16 s each on 4 vCPUs (AMD EPYC), summing to 62 s.", "VASP, r²SCAN relaxation in a fixed cell for the elastic constants, 4 runs (8 atoms, 12×12×12 k-mesh): from 18 min (3 steps) to 92 min (4 steps) on 32 vCPUs, summing to 3.0 h.", "Together these used 96 vCPU-hours."]}}